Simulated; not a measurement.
{"step": "hfac* → CF3C(O)CC(CF3)O* + H*", "abbreviations": {"hfac": "hexafluoroacetylacetonate, C5HO2F6"}, "face": "Ir(211)", "about": "Part of a network of reactions for the thermal atomic layer deposition of Ir on itself. The slab was cut from the crystal at rev-vdW-DF2's lattice (a = 3.859 Å), and is 8.5 Å thick, with its lowest 50% of atoms held. It has (111) terraces three atoms wide, between (100) steps. In rev-vdW-DF2's tests of this slab with Cl, CO and an adatom, a finer k-mesh than the energies' moved an energy of adsorption by up to 0.008 eV (0.4%), a wider cell (where the site was the same) by 0.009 eV (0.5%), and more held layers by 0.02 eV (1.2%), where the percentages are of those energies' mean size.", "method": "Plane-wave PAW DFT in our DFT code. rev-vdW-DF2 made the structures and vibrations, from starts that learned potentials proposed, and r²SCAN+rVV10, optB88-vdW and RPBE are single points on those structures. optB88-vdW is close kin to rev-vdW-DF2, so their agreement shows little, and RPBE has no dispersion, so it binds large fragments too weakly. A star marks what is adsorbed. Each fragment is alone in its cell on a clean face, where a film that grows is crowded and rough. Energies are electronic, with no zero-point energy unless they say so. The slab is Ir120, with its lowest 60 atoms held, in a cell of 1.82 nm² by 27.5 Å, with a dipole correction. Its k-mesh is 2×2 shifted for structures and 2×2 shifted for energies, which are extrapolated from a Gaussian smearing of 0.2 eV. Each energy had a search for lower electronic states. rev-vdW-DF2's also tested for a magnet, and the other methods have spin only where it found one. Wavenumbers are with the slab held still, so by the reduced mass the stretch of a bond to one of its atoms is too low, by up to about half where that atom is much the lighter. Reactants and products are each at their lowest found, and apart, from runs that aren't among those timed here. Atoms count as bonded within 1.22 times the sum of their covalent radii plus 0.1 Å, and hollows of different stacking aren't told apart.", "search": "The learned potential PET-MAD began 18 scans and 40 guesses with the bonds half made, and refined the lowest, which it also tried at 24 other places. Another learned potential climbed from 32 copies of the lowest tops. DFT tried 3 of the lowest paths, and a lower one may exist. Moves between sites and conformers are taken to be faster than the step. One calculator jumped between all these structures, which is the likely cause of any warning on its trajectory's energy.", "known_errors": ["Against 15 barriers of small molecules on Ru, Rh, Ir and NiAl, derived from measurements (three are those of functionals that match molecular beams, one of them RPBE), the mean absolute error was 0.41 eV (46% of the mean size) in rev-vdW-DF2, 0.50 (55%) in r²SCAN+rVV10, 0.35 (39%) in optB88-vdW and 0.16 (18%) in RPBE. On average rev-vdW-DF2 put the 7 from the gas 0.56 eV (77%) too low, the 5 splittings on the surface 0.29 eV (31%) too low and the 3 recombinations 0.28 eV (22%) too high. In rev-vdW-DF2, 29 differences between them of over 0.2 eV (0.87 on average) were 58% off, and 86% had the right sign. So rev-vdW-DF2 missed our pass mark (0.2 eV and 25%, with differences under 50% off and 85% right in sign). RPBE met it. Trends between faces are barely tested. No measured case had a halogen, a precursor or a large ligand, or was on Mo or a silicide.", "A random 162 steps were searched again on PET-MAD alone, about three times as hard and from another seed. In rev-vdW-DF2 its top was over 0.1 eV lower (about 14% of a typical barrier) in 24, and that much higher in 11. Only 10 of the lower ones were converged saddles that lead to the products, and those were at most 0.5 eV lower.", "As a test of the program alone, VASP made r²SCAN+rVV10 single points on the same structures for 1099 steps of smaller fragments without spin. Its barriers differed from our DFT code's by a mean 0.004 eV (0.6% of their mean size), and by at most 0.03."], "outcome": "The top is a saddle that was converged on DFT's forces, with a negative curvature along its mode. DFT relaxations from its two sides gave the structures before and after it. Those could stop at 0.05 eV/Å, so either may be a shelf and no true minimum.", "top_above_the_reactants_eV": {"rev-vdW-DF2": 0.77, "r²SCAN+rVV10": 0.81, "optB88-vdW": 0.8, "RPBE": 0.68, "range": "0.13 eV, 17% of their mean size (0.04 eV without RPBE)"}, "reaction_energy_eV": {"rev-vdW-DF2": -0.26, "r²SCAN+rVV10": -0.3, "optB88-vdW": -0.25, "RPBE": -0.39, "range": "0.14 eV, 47% of their mean size (0.05 eV without RPBE)", "signs": "agree"}, "rates": {"about": "By transition-state theory, at kT/h over the highest in free energy of the top and the two sides, with no tunnelling, diffusion or count of equivalent paths. Where two fragments meet, a constant is per site, and is to be multiplied by both coverages. The adsorbate's atoms vibrate harmonically on a rigid slab, with imaginary modes and those under 50 cm⁻¹ raised to that, which understates the entropy of what is loosely bound.", "°C": [200, 300, 400], "forward": {"rev-vdW-DF2_zero_point_change_to_the_top_eV": -0.12, "rev-vdW-DF2_prefactor_over_the_top_at_300_°C_per_s": "5.4e+12", "log10_rate_constant_per_s": {"rev-vdW-DF2": [5.7, 7.0, 7.9], "r²SCAN+rVV10": [5.4, 6.7, 7.7], "optB88-vdW": [5.5, 6.8, 7.7], "RPBE": [6.7, 7.8, 8.6], "range": [1.3, 1.1, 0.9], "range_without_RPBE": [0.3, 0.3, 0.2]}}, "backward": {"rev-vdW-DF2_zero_point_change_to_the_top_eV": -0.01, "rev-vdW-DF2_prefactor_over_the_top_at_300_°C_per_s": "7.1e+12", "log10_rate_constant_per_s": {"rev-vdW-DF2": [1.9, 3.8, 5.2], "r²SCAN+rVV10": [1.1, 3.2, 4.7], "optB88-vdW": [1.8, 3.8, 5.2], "RPBE": [1.5, 3.5, 4.9], "range": [0.8, 0.6, 0.5], "range_without_RPBE": [0.8, 0.6, 0.5]}}}, "in_rev-vdW-DF2": {"apart": {"hfac*": "O to 1 Ir (×2); C to 1 Ir (×2)", "H*": "H to 2 Ir", "CF3C(O)CC(CF3)O*": "O to 1 Ir (×2); C to 1 Ir"}, "along_the_path": {"before": {"eV_against_the_top_on_the_structures_mesh": -0.05, "parting_C3–H4_Å": 1.19, "bonded": "O to 1 Ir (×2); C to 1 Ir; H to 1 Ir"}, "top": {"eV_against_the_top_on_the_structures_mesh": 0.0, "parting_C3–H4_Å": 1.44, "bonded": "O to 1 Ir (×2); C to 1 Ir; H to 1 Ir"}, "after": {"eV_against_the_top_on_the_structures_mesh": -0.41, "parting_C3–H4_Å": 2.65, "bonded": "O to 1 Ir (×2); C to 1 Ir; H to 2 Ir"}}, "at_the_top": {"bonds_to_the_slab_Å": {"O1–Ir(s)": [2.03], "C3–Ir(s)": [2.09], "H4–Ir(s)": [1.68], "O6–Ir(s)": [2.05]}, "own_bonds_Å": {"O1–C2": 1.28, "C2–C3": 1.43, "C3–C5": 1.42, "C5–O6": 1.28, "C5–C7": 1.54, "C7–F8": 1.35, "C7–F9": 1.35, "C7–F10": 1.35, "C2–C11": 1.54, "C11–F12": 1.35, "C11–F13": 1.35, "C11–F14": 1.35}, "bader_charge_e": -0.7, "bader_charges_e": {"O1": -1.02, "C2": 0.78, "C3": -0.14, "C5": 0.79, "O6": -1.03, "C7": 1.79, "F8": -0.62, "F9": -0.63, "F10": -0.61, "C11": 1.79, "F12": -0.61, "F13": -0.61, "F14": -0.62}, "work_function_eV": {"clean": 5.53, "with_it": 5.71}, "d_band_centre_of_the_bonded_atoms_when_clean_eV": -1.9, "largest_move_of_a_slab_atom_Å": 0.08, "wavenumbers_cm-1": "664i 19 33 58 70 79 89 116 140 155 185 201 250 280 285 342 387 461 489 495 502 510 573 579 608 676 698 699 711 758 868 1072 1083 1089 1127 1141 1148 1256 1294 1382 1389 1857", "structure_Å": "O1 0.00 0.00 2.01; C2 0.06 1.13 2.62; C3 -0.25 2.36 1.98; H4 -1.63 2.26 1.58; C5 0.02 3.70 2.37; O6 -0.60 4.72 1.91; C7 1.22 4.12 3.24; F8 1.92 5.08 2.59; F9 2.07 3.10 3.48; F10 0.83 4.64 4.42; C11 0.27 0.93 4.13; F12 1.53 0.55 4.41; F13 -0.56 -0.04 4.57; F14 -0.01 2.05 4.83; Ir(s) -0.36 -0.42 0.06; Ir(s) -0.99 2.23 0.03; Ir(s) -1.47 4.93 0.07"}}, "notes": ["Whatever has over nine atoms other than H is in a wider cell than the rest. Each energy is taken against its own cell's clean slab."], "run_times": ["a search for a fragment's poses with the learned potential PET-MAD (134 atoms): 1,487 s on 16 vCPUs (AMD EPYC).", "a search for a step's saddles with the learned potential PET-MAD (134 atoms): 1,232 s on 16 vCPUs (Intel Xeon).", "rev-vdW-DF2 search for a saddle and its ends in our DFT code, with the learned potential PET-MAD choosing the steps, 2 runs (134 atoms): 1,207 to 3,431 s each on 16 vCPUs (AMD EPYC, Intel Xeon).", "rev-vdW-DF2 relaxation of a slab in our DFT code (120 atoms): 117 s on 16 vCPUs (AMD EPYC).", "rev-vdW-DF2 single point on a slab in our DFT code, with a search for lower electronic states, 3 runs (120 to 134 atoms): 104 to 699 s each on 16 vCPUs (AMD EPYC).", "r²SCAN+rVV10 single point on a slab in our DFT code, with a search for lower electronic states, 2 runs (120 to 134 atoms): 301 to 311 s each on 16 vCPUs (AMD EPYC).", "optB88-vdW single point on a slab in our DFT code, with a search for lower electronic states, 2 runs (120 to 134 atoms): 120 to 149 s each on 16 vCPUs (AMD EPYC, Intel Xeon).", "RPBE single point on a slab in our DFT code, with a search for lower electronic states, 2 runs (120 to 134 atoms): 76 to 272 s each on 16 vCPUs (AMD EPYC, Intel Xeon).", "searches for saddles and their ends with a learned potential, and not DFT (134 atoms): 28 s on one shared H100.", "rev-vdW-DF2 force constants of an adsorbate by finite differences in our DFT code, 3 runs (134 atoms): 1,325 to 2,653 s each on 16 vCPUs (AMD EPYC, Intel Xeon)."]}